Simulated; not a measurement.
{"formula": "C6H6KNaO7", "space_group": "P-1", "property": "Seebeck coefficient against doping and temperature", "of": {"carriers": "electrons"}, "method": {"name": "Boltzmann equation at a constant relaxation time, on r²SCAN's bands with spin–orbit coupling and without rVV10", "program": "The DFT code and BoltzTraP2 26.3.1", "known_error": "In our only tests with gaps over 1 eV in r²SCAN, on three oxides and TiCoSb, whose gaps reach 2.2 eV, it fell short of all 14 measured coefficients, typically by a third. Our checks add no k-points between the lines that a note describes, so a value can occasionally be off by several times what they show, above all where many bands cross near an edge, as in a supercell."}, "notes": ["Each mass is that of one parabolic band with as many electrons and the same conductivity or Seebeck coefficient.", "The values without an axis are for grains of all orientations side by side. In so low a symmetry the axes are the conductivity's principal ones, which are found anew at each doping and temperature.", "While one sign of carrier conducts, the coefficient depends on how the relaxation time changes with energy, and not on its length. The second set of values has scattering in proportion to the density of states, which in doped crystals missed measurements by more, nearly always falling short, and sometimes had the wrong sign.", "Doping only moves the Fermi level in the static crystal's bands, which is crude at 10²¹ per cm³. Phonon drag and polarons are left out, and whether the crystal can be so doped or so heated isn't calculated.", "The remaining notes are on the crystal's structure and ground state.", "The gap in r²SCAN+rVV10 is typically 20 to 30% too narrow, by our tests."], "caution": "Some of these results are doubtful; see the notes after them.", "values": {"net_doping_per_cm3": [1e+18, 1e+19, 1e+20, 1e+21], "seebeck_coefficient_microvolt_per_K": {"300 K": [-707, -509, -310, -111], "600 K": [-760, -561, -363, -165], "900 K": [-796, -597, -399, -202]}, "seebeck_coefficient_with_scattering_by_density_of_states_microvolt_per_K": {"300 K": [-689, -491, -294, -110], "600 K": [-765, -567, -369, -176], "900 K": [-809, -610, -412, -218]}, "seebeck_coefficient_by_axis_microvolt_per_K": {"best conducting": {"300 K": [-702, -503, -305, -102], "600 K": [-751, -552, -354, -155], "900 K": [-786, -588, -389, -192]}, "second": {"300 K": [-705, -507, -308, -104], "600 K": [-762, -563, -365, -169], "900 K": [-804, -606, -408, -212]}, "third": {"300 K": [-750, -552, -356, -172], "600 K": [-797, -598, -400, -195], "900 K": [-817, -618, -420, -218]}}, "conductivity_over_relaxation_time_1e18_per_ohm_m_s": {"300 K": [0.0022, 0.022, 0.22, 1.7], "600 K": [0.0013, 0.013, 0.13, 1.1], "900 K": [0.001, 0.01, 0.099, 0.9]}, "conductivity_over_relaxation_time_by_axis_1e18_per_ohm_m_s": {"best conducting": {"300 K": [0.0044, 0.044, 0.42, 3.2], "600 K": [0.0024, 0.024, 0.24, 2.0], "900 K": [0.0018, 0.018, 0.18, 1.6]}, "second": {"300 K": [0.0016, 0.016, 0.16, 1.2], "600 K": [0.00096, 0.0096, 0.094, 0.81], "900 K": [0.00075, 0.0075, 0.074, 0.68]}, "third": {"300 K": [0.00065, 0.0065, 0.064, 0.6], "600 K": [0.00056, 0.0056, 0.055, 0.52], "900 K": [0.00048, 0.0048, 0.048, 0.46]}}, "fermi_level_above_the_conduction_band_bottom_eV": {"300 K": [-0.17, -0.11, -0.05, 0.02], "600 K": [-0.38, -0.26, -0.14, -0.01], "900 K": [-0.61, -0.43, -0.25, -0.06]}, "conductivity_mass_in_electron_masses": {"300 K": [13, 13, 13, 17], "600 K": [21, 21, 22, 25], "900 K": [28, 28, 28, 31]}, "seebeck_mass_in_electron_masses": {"300 K": [5.2, 5.2, 5.1, 4.1], "600 K": [3.9, 3.9, 3.9, 3.5], "900 K": [3.5, 3.5, 3.4, 3.3]}, "highest_power_factor_over_relaxation_time_1e10_W_per_m_K2_s": {"300 K": 2.9, "600 K": 3.1, "900 K": 3.7}, "doping_at_that_power_factor_per_cm3": {"300 K": 4e+20, "600 K": 7e+20, "900 K": 1e+21}, "seebeck_coefficient_at_that_power_factor_microvolt_per_K": {"300 K": -195, "600 K": -194, "900 K": -202}, "gap_of_these_bands_eV": 5.17}, "structure": {"cell": {"a": 5.808, "b": 8.194, "c": 10.039, "alpha": 72.94, "beta": 76.57, "gamma": 71.22}, "sites": [["K", "2i", 0.1904, 0.2036, 0.7125], ["Na", "2i", 0.2645, 0.8768, 0.5531], ["H", "1a", 0, 0, 0], ["H", "1h", 0.5, 0.5, 0.5], ["H", "2i", 0.0928, 0.5966, 0.6584], ["H", "2i", 0.2002, 0.3861, 0.0022], ["H", "2i", 0.412, 0.6375, 0.8305], ["H", "2i", 0.3655, 0.558, 0.0981], ["H", "2i", 0.4351, 0.2019, 0.0668], ["C", "2i", 0.0892, 0.1518, 0.107], ["C", "2i", 0.2143, 0.3456, 0.2229], ["C", "2i", 0.2431, 0.275, 0.0933], ["C", "2i", 0.2517, 0.1899, 0.354], ["C", "2i", 0.4079, 0.533, 0.3073], ["C", "2i", 0.4046, 0.451, 0.1916], ["O", "2i", 0.0259, 0.5385, 0.7525], ["O", "2i", 0.0421, 0.8975, 0.7818], ["O", "2i", 0.1114, 0.1044, 0.9919], ["O", "2i", 0.0817, 0.1971, 0.4588], ["O", "2i", 0.3541, 0.6947, 0.2919], ["O", "2i", 0.4451, 0.0663, 0.349], ["O", "2i", 0.4796, 0.419, 0.4222]], "relaxed_in": "r²SCAN+rVV10", "starting_structure": "a measured one from the Crystallography Open Database"}, "ground_state": {"method": "r²SCAN+rVV10", "program": "dft", "energy_above_hull_meV_per_atom": 121, "magnetic_order": "none"}, "notes_on_the_results": {"notes": ["The electrons are so heavy that they may hop rather than move in bands, which the calculation assumes.", "The bands have a gap of 5.17 eV, against a gap of 5.17 eV without spin–orbit coupling.", "Within 0.3 eV of their bottom, the conduction bands have minima at the zone-boundary point k = (0.5, 0.5, 0) (one valley), at the zone-boundary point k = (0.5, 0.5, 0.5) (one valley, 0.13 eV higher) and at the zone-boundary point k = (0.5, 0, 0.5) (one valley, 0.27 eV higher). Here k is in the reciprocal axes of the conventional cell. Valleys with a barrier of under 15 meV between them count as one. Where two bands cross, the interpolation can make the crossing look like a valley.", "The sums count the calculated bands' states within 1.2 eV of the band edges, with BoltzTraP2's limit on the Fermi function's argument (fd._FD_XMAX) set to 60. For the second set, our script finds the mean squared velocity at each energy in bins of 0.005 meV, on up to eight randomly shifted k-meshes.", "BoltzTraP2 interpolated the bands from 813 k-points that symmetry leaves distinct, and misses further points near the edges by about 1 meV. The crystal's lattice planes lie up to 9.5 Å apart, so each k-point near a band edge was put on a line of 12 across the zone, at right angles to those planes. As a check, the sums were repeated with lines of half as many, and with a Fourier series that is smoother from one line to the next, each time with other random shifts. That changes the given tables of Seebeck coefficients and conductivities by 1% or less, with a coefficient's size taken as at least 86 μV/K and at most 500.", "The highest power factor is sought among the dopings of 10¹⁷ to 10²¹ per cm³ that give the coefficient the carriers' own sign, and leave the Fermi level within 0.5 eV of the gap. At 900 K it is still rising at one of those limits.", "The remaining notes are on the crystal's structure and ground state.", "Its volume ends 5% smaller than in the measured structure from which it began."]}, "run_times": {"this_property": ["r²SCAN single point, 2 runs (42 atoms): 10 s (24 k-points) and 21 s (105 k-points) on 16 vCPUs (AMD EPYC).", "r²SCAN single point with band energies, 3 runs (42 atoms, 24 k-points): from 13 s (bands at 30 k-points) to 20 s (bands at 75 k-points) on 16 vCPUs (AMD EPYC), summing to 52 s.", "r²SCAN+SOC single point with band energies, 3 runs (42 atoms, 24 k-points): from 56 s (bands at 53 k-points) to 1.7 min (bands at 150 k-points) on 16 vCPUs (Intel Xeon), summing to 4.0 min.", "r²SCAN+SOC single point with band energies, 3 runs (42 atoms, 24 k-points, bands at 169 k-points): 3.5 to 4.8 min each on 16 vCPUs (Intel Xeon), summing to 13 min.", "BoltzTraP2, band interpolation and Boltzmann transport, 3 runs (42 atoms, 20 bands): from 24 s to 29 s (both of those: 813 irreducible k-points) on 4 vCPUs (AMD EPYC), summing to 82 s.", "BoltzTraP2, band interpolation and search for valleys (42 atoms, 20 bands, 312 irreducible k-points): 2 s on 4 vCPUs (AMD EPYC).", "Together these used 4.9 vCPU-hours."]}}